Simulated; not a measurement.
{"formula": "LaPSe4", "space_group": "P2_1/m", "property": "band gap under pressure", "method": {"name": "r²SCAN+rVV10, from cells of slightly less and more volume with the shape and atoms relaxed, at 0 K", "program": "dft", "known_error": "In our tests of r²SCAN on nine mostly stiff crystals without moments, the gap's dE/d ln V was on average 1.0 eV from the measured one and its dE/dP 7 meV per GPa, though a soft crystal's error per GPa can be many times that."}, "notes": ["Its molecules, chains or layers are only weakly bound to one another, so the modulus, and any slope per GPa, is rough.", "The remaining notes are on the crystal's structure and ground state.", "The gap in r²SCAN+rVV10 is typically 20 to 30% too narrow, by our tests."], "caution": "The crystal's structure or ground state is in some doubt; see the notes after the results.", "values": {"gap_slope_with_pressure_meV_per_GPa": -173, "gap_slope_with_log_volume_eV": 3.26, "least_direct_gap_slope_with_log_volume_eV": 3.09, "hydrostatic_bulk_modulus_GPa": 18.8}, "structure": {"cell": {"a": 6.877, "b": 6.819, "c": 7.355, "beta": 93.87}, "sites": [["La", "2e", 0.2149, 0.25, 0.435], ["P", "2e", 0.705, 0.25, 0.2842], ["Se", "2e", 0.4435, 0.25, 0.1047], ["Se", "2e", 0.6469, 0.25, 0.5808], ["Se", "4f", 0.1039, 0.0037, 0.7639]], "relaxed_in": "r²SCAN+rVV10", "starting_structure": "a calculated one from the Open Quantum Materials Database"}, "ground_state": {"method": "r²SCAN+rVV10", "program": "dft", "energy_above_hull_meV_per_atom": 37, "band_gap_eV": 1.6, "magnetic_order": "none"}, "notes_on_the_results": {"notes": ["With 2% less and more volume (steps of 0.02 in ln V), and the shape and atoms relaxed, the pressure changes by +0.42 and −0.34 GPa, which is a bulk modulus of 18.8 GPa. Each 1% of volume changes a by 0.02%, b by 0.17% and c by 0.81%, and the angles too.", "The r²SCAN+rVV10 gap changes by −67 meV when squeezed and by +63 meV when stretched, so dE/d ln V is 3.26 eV and dE/dP is −173.5 meV per GPa.", "The least direct gap changes by −64 meV when squeezed and by +60 meV when stretched, so its dE/d ln V is 3.09 eV and its dE/dP is −164.2 meV per GPa.", "The remaining notes are on the crystal's structure and ground state.", "The crystal's relaxation began in space group P-1 with 12 atoms in the primitive cell, and ended within 0.03 Å of the higher symmetry of space group P2_1/m.", "The crystal lies 37 meV per atom above another structure of this formula, one built by analogy with a form of LaPS₄, in space group I4_1/acd."]}, "run_times": {"this_property": ["r²SCAN+rVV10 relaxation in a fixed cell, 11 runs (12 atoms, 120 k-points): from 14 s (1 step) to 44 s (6 steps) on 16 vCPUs (AMD EPYC), summing to 5.5 min.", "r²SCAN+rVV10 single point with band energies, 3 runs (12 atoms, 36 k-points, bands at 77 k-points): 11 to 13 s each on 16 vCPUs (AMD EPYC), summing to 35 s.", "Together these used 97 vCPU-minutes."]}}